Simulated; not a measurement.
{"formula": "LiFe5O8", "space_group": "P4_332", "property": "band gap", "method": {"name": "HSE06, without phonons or spin–orbit coupling", "program": "dft", "known_error": "In our tests on 44 magnetic insulators of 3d metals, HSE06 missed the measured gap, mostly an edge of absorption, by 0.7 eV on average, and was usually too wide."}, "notes": ["The least direct gap is taken within one spin.", "Excitations within a partly filled d shell can absorb light far below this gap.", "The remaining notes are on the crystal's structure and ground state.", "r²SCAN+U can choose the wrong magnetic order, or give one to a crystal that really has none."], "values": {"band_gap_eV": 3.07, "gap_type": "between opposite spins", "valence_top_at": "Γ", "conduction_bottom_at": "Γ", "least_direct_gap_eV": 3.34, "least_direct_gap_at": "Γ", "sizes_of_the_largest_moments_within_atomic_spheres_μB": {"Fe": 3.97, "O": 0.1}}, "measured": ["Measured on Li0.5Fe2.5O4 (alloy): optical gap 2.4 eV (absorption edge, (111) epitaxial film on sapphire).", "Measured on Li0.5Fe2.5O4 (alloy, spinel): optical gap 2.4 eV (absorption edge, (111) epitaxial film on Al2O3 (0001))."], "structure": {"cell": {"a": 8.344}, "sites": [["Li", "4a", 0.125, 0.125, 0.125], ["Fe", "8c", 0.4979, 0.4979, 0.4979], ["Fe", "12d", 0.125, 0.6325, 0.6175], ["O", "8c", 0.3655, 0.3655, 0.3655], ["O", "24e", 0.1166, 0.1176, 0.8723]], "relaxed_in": "r²SCAN+U (U = 2.5 eV on Fe)", "starting_structure": "a measured one from the Crystallography Open Database"}, "ground_state": {"method": "r²SCAN+U", "program": "dft", "energy_above_hull_meV_per_atom": 0, "band_gap_eV": 2.13, "magnetic_order": "ferrimagnetic"}, "notes_on_the_results": {"notes": ["The valence top is in the majority spin, and the conduction bottom in the other."]}, "run_times": {"this_property": ["HSE06 single point (56 atoms, 2×2×2 k-mesh, spin-polarised): 54 s on 16 vCPUs (AMD EPYC)."]}}